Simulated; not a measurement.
{"formula": "Sc8Ge3SbTe4", "space_group": "R-3m", "property": "orbital make-up of the electronic states", "method": {"name": "r²SCAN, with Löwdin's projections of the states", "program": "our DFT code", "known_error": "In our tests on 61 crystals, our DFT code and VASP agreed within 0.05 eV on a centre and 1 point on a share nine times in ten, but another choice of orbitals often changes a share by 10 to 60% of itself, and typically moves a centre by 0.1 eV, or by 0.3 for an early metal's d and 0.7 for a metal's p."}, "notes": ["Our DFT code projects the states on free atoms' orbitals, made orthogonal by Löwdin's method, and our own script averages over energy, so counts and shares are approximate.", "A shell's centre is the mean energy of the middle 80% of its filled states, over all its element's atoms, and its marks are the means around their 10% and 90% points. Its count includes its share of the bonds, so a formally empty shell has one too.", "Energies are from the Fermi level, and states are counted down to −17 eV. A shell may have gaps between its marks, so its centre is a mean and needn't be a level. Weight in a distant band can pull a mark far out, and the centre too.", "Densities of states are of both spins, and are converged to about 5%, except beside narrow peaks and in dips. Those at the Fermi level are averaged over about 0.1 eV, so beside a steep edge they take in its tail.", "The rest of the states lies in shells that aren't named, such as most elements' outer s, or in no orbital, as between the atoms. Most metals' empty p shells aren't projected on, so their neighbours' counts and shares take in part of that weight.", "The d shell of Sc is wide enough to take in part of the neighbours' states, so its weight in the filled states and at the Fermi level can be too high.", "These states are calculated without spin–orbit coupling, which would split Sb 5p and Te 5p."], "values": {"filled_shells": {"Sc 3d": {"electrons_per_atom": 1.8, "centre_eV": -2.44, "lower_mark_eV": -6.6, "upper_mark_eV": -0.8}, "Ge 4s": {"electrons_per_atom": 1.5, "centre_eV": -8.42, "lower_mark_eV": -8.8, "upper_mark_eV": -7.1}, "Ge 4p": {"electrons_per_atom": 3.5, "centre_eV": -1.97, "lower_mark_eV": -4.0, "upper_mark_eV": -1.1}, "Sb 5s": {"electrons_per_atom": 1.6, "centre_eV": -9.89, "lower_mark_eV": -10.1, "upper_mark_eV": -8.2}, "Sb 5p": {"electrons_per_atom": 4.0, "centre_eV": -2.89, "lower_mark_eV": -4.6, "upper_mark_eV": -1.6}, "Te 5s": {"electrons_per_atom": 1.7, "centre_eV": -12.17, "lower_mark_eV": -12.8, "upper_mark_eV": -11.0}, "Te 5p": {"electrons_per_atom": 4.7, "centre_eV": -3.8, "lower_mark_eV": -5.2, "upper_mark_eV": -2.2}}, "states_at_the_fermi_level_per_eV_per_atom": 0.2, "mean_states_per_eV_per_atom_in_ranges_from_the_fermi_level": {"−1.5 to 0 eV": 0.37, "−0.3 to 0 eV": 0.17, "0 to 0.3 eV": 0.28, "0 to 1.5 eV": 0.7}, "shares_at_the_fermi_level_percent": {"Sc 3d": 82, "Ge 4p": 6, "Te 5p": 6, "Sb 5p": 2, "the rest": 5}, "states_at_the_fermi_level_per_eV_per_atom_of_its_element": {"Sc 3d": 0.33, "Ge 4s": 0.001, "Ge 4p": 0.06, "Sb 5s": 0.001, "Sb 5p": 0.048, "Te 5s": 0.001, "Te 5p": 0.044}}, "structure": {"cell": {"a": 8.112, "c": 20.165}, "sites": [["Sc", "6c", 0, 0, 0.2391], ["Sc", "18h", 0.16, 0.84, 0.0928], ["Ge", "9d", 0.5, 0, 0.5], ["Sb", "3b", 0, 0, 0.5], ["Te", "3a", 0, 0, 0], ["Te", "9e", 0.5, 0, 0]], "relaxed_in": "r²SCAN", "starting_structure": "a calculated one from the Alexandria database"}, "ground_state": {"method": "r²SCAN", "program": "our DFT code", "energy_above_hull_meV_per_atom": 13, "magnetic_order": "none"}, "notes_on_the_results": {"notes": ["Within 1.5 eV of the Fermi level the density of states, per eV and atom and averaged over about 0.1 eV, is highest (1.55) at the upper end of that range. Within 1.5 eV of the Fermi level it is lowest (0.10) at −0.40 eV."]}, "run_times": {"this_property": ["Our DFT code, r²SCAN single point with density of states (16 atoms, 6×6×6 k-mesh, 10×10×10 k-mesh for the density of states): 34 s on 16 vCPUs (AMD EPYC)."]}}